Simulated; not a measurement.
{"property": "core-level binding energies and their shifts (XPS)", "surface": "bare W(110)", "species": "What this step leaves on the surface.", "step": "Dissociative adsorption, on bare W(110): AlCl₃ monomer dissociates at its bond to Cl", "equation": "AlCl₃ → AlCl₂* + Cl*", "notation": "A star marks what is bound to the surface. AlCl₃ arrives as a monomer. Such compounds can form dimers or chains, and the energies leave out what it takes to part those.", "molecules": ["AlCl₃, aluminium trichloride"], "structure_from": "r²SCAN+rVV10 in our DFT code relaxed it, after a search with a learned potential. In that functional the step's energy is -3.08 eV, where a negative one is downhill. That doesn't show that the step occurs, and the product may have lower forms.", "series": ["Core levels after a step on several surfaces: AlCl₃ monomer dissociates at its bond to Cl, changing the surface", "Core levels after a step on bare W(110): MCl₃ dissociates at its bond to Cl, changing the central atom M", "Core levels after a step on bare W(110): AlL₃ dissociates at its bond to L, changing the ligand L"], "slab": "The slab was cut from the bulk crystal, with 4 atomic layers. The lowest 2 are held at the bulk's places. Here its cell has 64 W, Al and 3 Cl in all, on 1.13 nm², which makes 0.88 of the added species per nm².", "definition": "A binding energy is the energy that takes one electron out of that atom's core shell, with the other electrons relaxed and the nuclei held, as in the main line of an X-ray photoelectron spectrum (XPS). It counts from the Fermi level. For a shift from a gas, the clean face's work function is added. A shift is this line less the other, so that a positive one is a higher binding energy. Its initial-state part is the change in the depth of the shell's Kohn–Sham level without a hole, and its final-state part is the rest, which is negative where the hole is better screened. Satellites, multiplets and vibrations are left out.", "method": "Plane-wave PAW DFT in VASP 6.6.1, in r²SCAN, RPBE and PBEsol, all on that one structure, with a cutoff of 450 eV, real-space projectors, Gaussian smearing of 0.15 eV, a Γ-centred 3×3 mesh, and the Coulomb kernel cut off across the vacuum. The PAW files are W_sv_GW, Al_GW and Cl_GW. Each energy is the difference of two self-consistent total energies, with and without the hole (ΔSCF). The hole is spherical and has no spin, and the rest of the core is frozen. The runs have no spin. The electron goes to the Fermi level. Our own classical correction, for a charge and its mirror image with the calculated dipole, takes out the repulsion of the hole's periodic images. Charges are Bader's, from critic2, and count the hole's own. They're only a rough guide to a shift, since a hole makes its atom's basin swell, and the border between two atoms of one element moves easily. So a species' gain of Bader electrons overstates what the hole draws from the slab, most of all where its atom is bonded to the surface. A bond here is a distance within about 0.4 Å of the sum of two covalent radii.", "scale": "The calculation gives only differences, so each functional is made to match one measured line of each element, which no shift depends on: Al 2p3/2 at 72.7 eV from the Fermi level in aluminium (as given by Preobrajenski et al., 2021); Cl 2p3/2 at 207.39 eV in HCl gas (as given by Beach, 1985); W 4f7/2 at 31.4 eV from the Fermi level in tungsten (as given by the X-Ray Data Booklet).", "known_errors": "Our lab check was on faces of metals, clean and with atoms or small molecules. r²SCAN missed 19 measured shifts of the substrate's own top atoms by 0.07 eV on average, or 20% of their mean size (RPBE by 0.06 eV and PBEsol by 0.06 eV), and by 0.1 at most, and had the right sign in 15 of the 15 of 0.2 eV or more. It missed 34 binding energies by 0.20 eV on average, or 0.05% (RPBE by 0.26 eV and PBEsol by 0.27 eV), and by 0.7 at most. In a change of those from one species or surface to another it missed by 0.29 eV, or 23% of the changes' mean size. That met our own marks. It had no case like this one, with such a species on this sort of substrate, so these values' errors may be larger. The scale of Al is set in a metallic crystal, and carries over to other materials less well. On such scales r²SCAN's binding energies of gases were off from measurements by -0.1 to +0.1 eV for Sn, -1.2 to -0.3 eV for Ti, -1.1 to -0.3 eV for Cr, +0.3 to +0.4 eV for Fe and +0.2 to +0.9 eV for Co (at most 0.3%), and no other element was tested. A distance between such a line and another element's has that error too, and shifts between like compounds should be surer. On the molecules by which we chose the PAW files, r²SCAN's shifts differed on average from those of all-electron PySCF, whose whole core relaxes, by 0.15 eV for Al (6%; 6 molecules; 0.09 eV in the final-state part alone), 0.09 eV for Cl (3%; 7 molecules; 0.03 eV in the final-state part alone) and 0.07 eV for W (1%; 4 molecules; 0.03 eV in the final-state part alone). In tests on Al, Cu or Ru, a line moved by 0.02 eV on average and 0.07 at most with the holes twice as far apart, at the same coverage (6 holes, in PBEsol); by 0.01 eV on average and 0.02 at most with a finer k-mesh (6 holes, in PBEsol); by 0.04 eV on average and 0.14 at most with a cutoff of 600 eV and exact projectors (6 holes, in r²SCAN). At the top of a tall species the holes' distance moved one by 0.11 eV. No thicker slab of a metal was tested. No shift of a surface species from a free molecule was checked against measurements, and such a one also has the error of the face's vacuum level. The lines are for this coverage, and include the field of the species in the other cells. In three PBEsol tests outside metals, a quarter of the coverage moved a line by 0.14 to 0.37 eV, or 14 to 27% of the species' change to the vacuum level. A line also depends on its structure: bonds 0.02 Å shorter moved one molecule's Hf 4f by 0.22 eV.", "substrate": {"about": "Its own lines are of a hole in a supercell of 64 atoms of the bulk crystal, at the slab's calculated lattice. The scales' crystals have lattices of their own, so even a pure metal's line can differ a little from the one that sets its scale.", "binding_energy_eV": {"W 4f7/2": {"r²SCAN": 31.39, "RPBE": 31.39, "PBEsol": 31.39}}, "clean_face's_work_function_eV": {"r²SCAN": 4.92, "RPBE": 4.68, "PBEsol": 4.92}, "work_function_with_the_species_in_r²SCAN_eV": 5.28}, "lines": [{"line": "Al 2p3/2", "atom": "Al1", "which_is": "Al in AlCl2, bonded to 2 Cl, and to 4 W of the surface", "atoms_like_it_with_itself": 1, "bond_lengths_ang": {"Cl": [2.1, 2.31], "surface W": [2.66, 2.73, 2.88, 3.14]}, "height_over_the_clean_face's_outermost_heavy_atom_ang": 2.1, "binding_energy_eV": {"r²SCAN": 72.98, "RPBE": 73.0, "PBEsol": 73.0}, "shifts": [{"from": "free AlCl3's Al bonded to 3 Cl", "eV": {"r²SCAN": -4.74, "RPBE": -4.71, "PBEsol": -4.49}, "initial-state_part_in_r²SCAN_eV": -1.33, "final-state_part_in_r²SCAN_eV": -3.41}], "in_r²SCAN": {"bader_charge_without_and_with_the_hole_e": [1.76, 0.82], "species'_gain_of_bader_electrons_with_the_hole": 1.75, "correction_for_the_hole's_images_already_included_eV": 0.0}}, {"line": "Cl 2p3/2", "atom": "Cl2", "which_is": "Cl, bonded to 3 W of the surface", "atoms_like_it_with_itself": 1, "bond_lengths_ang": {"surface W": [2.47, 2.57, 2.58]}, "height_over_the_clean_face's_outermost_heavy_atom_ang": 1.9, "binding_energy_eV": {"r²SCAN": 199.58, "RPBE": 199.63, "PBEsol": 199.66}, "shifts": [{"from": "free AlCl3's Cl bonded to Al", "eV": {"r²SCAN": -1.94, "RPBE": -2.03, "PBEsol": -1.86}, "initial-state_part_in_r²SCAN_eV": 1.49, "final-state_part_in_r²SCAN_eV": -3.43}], "in_r²SCAN": {"bader_charge_without_and_with_the_hole_e": [-0.62, -0.11], "species'_gain_of_bader_electrons_with_the_hole": 0.53, "correction_for_the_hole's_images_already_included_eV": 0.0}}, {"line": "Cl 2p3/2", "atom": "Cl3", "which_is": "Cl in AlCl2, bonded to Al, and to W of the surface", "atoms_like_it_with_itself": 1, "bond_lengths_ang": {"Al": [2.31], "surface W": [2.55]}, "height_over_the_clean_face's_outermost_heavy_atom_ang": 2.7, "binding_energy_eV": {"r²SCAN": 198.53, "RPBE": 198.59, "PBEsol": 198.62}, "shifts": [{"from": "free AlCl3's Cl bonded to Al", "eV": {"r²SCAN": -2.98, "RPBE": -3.07, "PBEsol": -2.91}, "initial-state_part_in_r²SCAN_eV": 0.09, "final-state_part_in_r²SCAN_eV": -3.07}], "in_r²SCAN": {"bader_charge_without_and_with_the_hole_e": [-0.75, -0.12], "species'_gain_of_bader_electrons_with_the_hole": 0.65, "correction_for_the_hole's_images_already_included_eV": -0.01}}, {"line": "Cl 2p3/2", "atom": "Cl4", "which_is": "Cl in AlCl2, bonded to Al", "atoms_like_it_with_itself": 1, "bond_lengths_ang": {"Al": [2.1]}, "height_over_the_clean_face's_outermost_heavy_atom_ang": 3.9, "binding_energy_eV": {"r²SCAN": 198.4, "RPBE": 198.47, "PBEsol": 198.45}, "shifts": [{"from": "free AlCl3's Cl bonded to Al", "eV": {"r²SCAN": -3.12, "RPBE": -3.19, "PBEsol": -3.07}, "initial-state_part_in_r²SCAN_eV": -0.84, "final-state_part_in_r²SCAN_eV": -2.28}], "in_r²SCAN": {"bader_charge_without_and_with_the_hole_e": [-0.8, -0.06], "species'_gain_of_bader_electrons_with_the_hole": 0.73, "correction_for_the_hole's_images_already_included_eV": -0.11}}, {"line": "W 4f7/2", "atom": "W5", "which_is": "surface W bonded to 10 W, and to Cl and Al of the species", "atoms_like_it_with_itself": 1, "bond_lengths_ang": {"W": "2.74 to 3.21", "species Cl": [2.55], "species Al": [2.88]}, "height_over_the_clean_face's_outermost_heavy_atom_ang": 0.1, "binding_energy_eV": {"r²SCAN": 31.35, "RPBE": 31.35, "PBEsol": 31.35}, "shifts": [{"from": "the substrate's own line", "eV": {"r²SCAN": -0.04, "RPBE": -0.04, "PBEsol": -0.04}, "initial-state_part_in_r²SCAN_eV": 0.12, "final-state_part_in_r²SCAN_eV": -0.16}], "in_r²SCAN": {"bader_charge_without_and_with_the_hole_e": [0.2, -0.41], "correction_for_the_hole's_images_already_included_eV": 0.0}}, {"line": "W 4f7/2", "atom": "W6", "which_is": "surface W bonded to 10 W, and to Al of the species", "atoms_like_it_with_itself": 2, "bond_lengths_ang": {"W": "2.65 to 3.27", "species Al": [2.66]}, "height_over_the_clean_face's_outermost_heavy_atom_ang": 0.0, "binding_energy_eV": {"r²SCAN": 30.87, "RPBE": 30.91, "PBEsol": 30.92}, "shifts": [{"from": "the substrate's own line", "eV": {"r²SCAN": -0.52, "RPBE": -0.48, "PBEsol": -0.47}, "initial-state_part_in_r²SCAN_eV": -0.41, "final-state_part_in_r²SCAN_eV": -0.11}], "in_r²SCAN": {"bader_charge_without_and_with_the_hole_e": [-0.38, -0.99], "correction_for_the_hole's_images_already_included_eV": 0.0}}, {"line": "W 4f7/2", "atom": "W7", "which_is": "surface W bonded to 10 W, and to Al of the species", "atoms_like_it_with_itself": 1, "bond_lengths_ang": {"W": "2.69 to 3.17", "species Al": [3.14]}, "height_over_the_clean_face's_outermost_heavy_atom_ang": 0.0, "binding_energy_eV": {"r²SCAN": 31.22, "RPBE": 31.22, "PBEsol": 31.23}, "shifts": [{"from": "the substrate's own line", "eV": {"r²SCAN": -0.17, "RPBE": -0.17, "PBEsol": -0.16}, "initial-state_part_in_r²SCAN_eV": -0.02, "final-state_part_in_r²SCAN_eV": -0.15}], "in_r²SCAN": {"bader_charge_without_and_with_the_hole_e": [-0.01, -0.61], "correction_for_the_hole's_images_already_included_eV": 0.0}}, {"line": "W 4f7/2", "atom": "W8", "which_is": "surface W bonded to 10 W, and to Cl of the species", "atoms_like_it_with_itself": 3, "bond_lengths_ang": {"W": "2.68 to 3.20", "species Cl": [2.57]}, "height_over_the_clean_face's_outermost_heavy_atom_ang": 0.0, "binding_energy_eV": {"r²SCAN": 31.23, "RPBE": 31.24, "PBEsol": 31.25}, "shifts": [{"from": "the substrate's own line", "eV": {"r²SCAN": -0.16, "RPBE": -0.15, "PBEsol": -0.14}, "initial-state_part_in_r²SCAN_eV": 0.03, "final-state_part_in_r²SCAN_eV": -0.19}], "in_r²SCAN": {"bader_charge_without_and_with_the_hole_e": [0.13, -0.42], "range_of_the_like_atoms'_initial-state_shifts_from_this_one_eV": [-0.06, 0.02], "correction_for_the_hole's_images_already_included_eV": 0.0}}], "agreement_of_the_functionals": {"shifts_whose_sign_they_agree_on": 7, "shifts_whose_sign_they_disagree_on": 0, "other_shifts_within_0.1_eV_of_zero_in_one_or_more": 1, "their_mean_span": "0.10 eV, or 6% of the shifts' mean size"}, "clean_face's_top_atoms'_binding_energies_in_r²SCAN_eV": ["W bonded to 10 W, 0.0 Å deep: 31.16", "W bonded to 14 W, 2.2 Å deep: 31.40"], "structure": {"about": "In Å, with z along the outward normal. The atoms with lines are numbered, and the rest of the species and the slab's nearest atoms follow.", "cell_ang": [[10.951, 0.0, 0.0], [-3.65, 10.325, 0.0], [0.0, 0.0, 21.0]], "atoms": ["Al1 0.00 0.00 0.00", "Cl2 4.75 0.43 -0.21", "Cl3 1.78 -1.37 0.56", "Cl4 -0.90 0.49 1.84", "W5 1.65 -1.28 -1.99", "W6 0.78 1.37 -2.14", "W7 -1.98 1.31 -2.07", "W8 4.44 -1.28 -2.09", "W 3.45 1.37 -2.09", "W 6.28 1.33 -2.07", "W 1.68 2.63 -4.30", "W 5.32 0.04 -4.26", "W -0.15 0.03 -4.28", "W 3.48 -2.54 -4.27", "W 5.32 -3.82 -2.12", "W -2.90 0.04 -4.27", "W -0.16 3.91 -2.11", "W -1.07 2.62 -4.28", "W -1.10 -1.30 -2.14", "W 2.59 -3.85 -2.12", "W -2.90 3.89 -2.11", "W 7.19 -1.28 -2.11", "W 0.75 -2.55 -4.28", "W 2.59 0.04 -4.26", "W 6.22 -2.54 -4.28", "W 2.58 3.90 -2.14", "W -3.79 2.62 -4.28", "W -0.15 -3.86 -2.12"]}, "run_times": ["the ground state of a slab in VASP, in PBEsol and then RPBE and then r²SCAN (68 atoms): 7,093 s on 16 vCPUs (AMD EPYC).", "a core hole of a slab in VASP, in PBEsol and then RPBE and then r²SCAN, 8 runs (68 atoms): 4,026 to 10,242 s each on 16 vCPUs (AMD EPYC, Intel Xeon)."]}